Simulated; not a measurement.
{"formula": "Zn2Te3O8", "space_group": "C2/c", "property": "relaxed structure and ground state", "method": {"name": "r²SCANh", "program": "dft", "in_general": "The crystal is relaxed with density functional theory in a plane-wave PAW code, using r²SCANh, a hybrid of r²SCAN with a tenth of exact exchange, with spin. DFT starts from a learned potential's guess (PET-MAD or PET-OMat) where that lies near the starting structure, and from the starting structure too where the guess goes far. A few collinear magnetic orders are tried wherever a moment survives, and the relaxation keeps the starting symmetry unless such an order lowers it. All this is at 0 K, for perfectly ordered crystals, without zero-point energy, spin–orbit coupling, a Hubbard U or long-range dispersion forces. Here r²SCAN relaxes each crystal first and searches its magnetic orders. r²SCANh then relaxes it again on a coarser k-mesh, and its energy is corrected to the usual mesh by the change that r²SCAN shows between the two. That leaves an error of about 2 meV per atom in an insulator, and up to 20 in a metal. Where both functionals give a crystal no moments and a gap of over 0.15 eV, and r²SCAN shows that the coarser mesh displaces its structure, that is corrected in the same way."}, "values": {"volume_Å3_per_atom": 14.7, "density_g_per_cm3": 5.58, "formation_energy_eV_per_atom": -1.275, "band_gap_eV": 4.71, "least_direct_gap_eV": 4.71, "magnetic_order": "none"}, "structure": {"cell": {"a": 12.667, "b": 5.18, "c": 11.813, "beta": 99.59}, "sites": [["Zn", "8f", 0.2271, 0.2207, 0.3425], ["Te", "4e", 0, 0.8679, 0.25], ["Te", "8f", 0.1371, 0.2039, 0.0538], ["O", "8f", 0.0812, 0.0917, 0.354], ["O", "8f", 0.1134, 0.1009, 0.6419], ["O", "8f", 0.1973, 0.3885, 0.1858], ["O", "8f", 0.236, 0.5186, 0.4627]], "relaxed_in": "r²SCANh", "starting_structure": "a measured one from the Crystallography Open Database", "before_relaxation": {"space_group": "C2/c", "cell": {"a": 12.71, "b": 5.21, "c": 11.82, "beta": 100}, "sites": [["Zn", "8f", 0.228, 0.2112, 0.3455], ["Te", "4e", 0, 0.8615, 0.25], ["Te", "8f", 0.1368, 0.196, 0.0544], ["O", "8f", 0.0788, 0.072, 0.356], ["O", "8f", 0.112, 0.12, 0.638], ["O", "8f", 0.197, 0.376, 0.1883], ["O", "8f", 0.239, 0.5, 0.465]]}}, "measured": ["Measured at an unlisted temperature: a = 12.710 Å, b = 5.210 Å, c = 11.820 Å and β = 100.00° (Naturwissenschaften 53, 273, 1966; COD 1528555). The relaxed volume is 0.8% smaller. In the measured cell, the relaxed fractional coordinates put every atom within 0.12 Å of its measured place."], "notes_on_the_results": {"notes": ["Relaxed Zn₂Te₃O₈: space group C2/c, 26 atoms in the primitive cell, 14.70 Å³ per atom, 5.58 g/cm³", "Neighbours: Zn has 6 O (5 at 1.99 to 2.20 and 1 at 2.59 Å) [1 more O at 3.05 Å]. Te1 has 4 O (2 at 1.87 and 2 at 2.08 Å). Te2 has 4 O (3 at 1.88 to 1.94 and 1 at 2.29 Å). O1 has 1 Te at 1.87 Å and 1 Zn at 1.99 Å (Te–O–Zn 125°). O2 has 2 Te at 1.94 and 2.08 Å and 1 Zn at 2.20 Å. O3 has 1 Te at 1.88 Å and 2 Zn at 2.02 Å. O4 has 2 Te at 1.91 and 2.29 Å and 2 Zn at 2.09 and 2.59 Å. The shortest Zn–Zn distance is 3.50 Å.", "Formation energy: −1.275 eV per atom, from hcp Zn (space group P6_3/mmc), trigonal Te (space group P3_121) and O₂ molecules.", "Magnetism: no moments.", "r²SCAN had relaxed the crystal to 14.79 Å³ per atom.", "Band gap (r²SCANh): 4.71 eV, direct, at the zone-boundary point k = (0.5, 0.5, −0.5). The conduction bands are as low at a point near k = (0.67, 0.39, −0.37), to within 0.01 eV. On this structure r²SCAN's gap is 3.96 eV, and direct, at a point near k = (0.67, 0.39, −0.37). Here k is in the reciprocal axes of the conventional cell."]}, "run_times": {"this_calculation": ["r²SCAN single point, 3 runs (26 atoms): from 5 s (9 k-points) to 49 s (98 k-points) on 4 vCPUs, summing to 72 s.", "r²SCAN single point (26 atoms, 98 k-points): 25 s on 16 vCPUs (AMD EPYC).", "r²SCAN relaxation (26 atoms, 24 k-points, 9 steps): 37 s on 4 vCPUs (Intel Xeon 6975P-C).", "r²SCANh relaxation (26 atoms, 9 k-points, 6 steps): 31 s on 16 vCPUs (AMD EPYC).", "r²SCAN single point with band energies, 3 runs (26 atoms, 24 k-points): from 7 s (bands at 40 k-points) to 24 s (bands at 64 k-points) on 16 vCPUs, summing to 54 s.", "r²SCANh single point with band energies (26 atoms, 16 k-points, bands at 3 k-points): 26 s on 16 vCPUs (AMD EPYC).", "Together these used 44 vCPU-minutes."]}}